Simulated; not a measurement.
{"formula": "SrMnAsO6", "space_group": "P312", "property": "optical response and colour of a metal", "method": {"name": "r²SCAN+U (U = 1.7 eV on Mn)", "program": "dft", "known_error": "In our tests on 21 metals, its reflectance near 633 nm missed the measured one by 4 percentage points in the median, but by 19 to 28 in copper, TiN and AuAl₂, and in an earlier test by 38 in VN."}, "notes": ["The spectrum is that of independent particles, without local fields or spin–orbit coupling. The free electrons' damping isn't calculated, but taken as 0.1 eV. The transitions between bands are smeared by 0.1 eV, and their lifetimes, which would smooth peaks and dips, are left out.", "A reflectance is a flat surface's at normal incidence, and the colour is that of its mirror reflection in daylight. They and ε are means over polarisations. The film is free-standing and has that mean ε, and the sunlight is AM1.5G. The sphere is far smaller than the wavelength, and a value for a range is a mean over photon energy.", "These are the figures of the magnetic order that is given, and can change much with that order. The plasma energy and colour can be far off if the moments are false.", "The remaining notes are on the crystal's structure and ground state.", "r²SCAN+U can choose the wrong magnetic order, or give one to a crystal that really has none."], "caution": "Some of these results are doubtful; see the notes after them.", "structure": {"cell": {"a": 4.905, "c": 5.447}, "sites": [["Sr", "1a", 0, 0, 0], ["Mn", "1d", "1/3", "2/3", 0.5], ["As", "1f", "2/3", "1/3", 0.5], ["O", "6l", 0.3871, 0.0075, 0.3082]], "relaxed_in": "r²SCAN+U (U = 1.7 eV on Mn)", "starting_structure": "a calculated one from the Alexandria database"}, "values": {"unscreened_plasma_energy_of_free_electrons_eV": null, "polarisation_of_plasmon_and_onset": "none, as they are those of the mean ε", "lowest_plasmon_eV": null, "interband_onset_eV": null, "reflectance_percent": {"450 nm": 13, "550 nm": 11, "633 nm": 7, "650 nm": 7}, "permittivity_at_633_nm": {"ε1": 3.0, "ε2": 0.29}, "interband_ε2": {"0.5 eV": 12, "0.75 eV": 10, "1 eV": 6.5, "1.25 eV": 4.1, "1.5 eV": 0.95, "2 eV": 0.24, "3 eV": 0.98, "5 eV": 2.5}, "colour_CIELAB": {"L*": 39, "a*": -6, "b*": -7, "C*": 9}, "sunlight_absorbed_by_an_opaque_piece_percent": 82, "daylight_through_a_10_nm_film_percent": 93, "width_of_hyperbolic_range_eV": 0.0, "absorption_of_a_small_sphere_in_water_um2_per_um3": {"400 to 700 nm": 2.4, "700 to 1350 nm": 12}, "mean_interband_ε2_from_800_to_2500_nm": 6.6}, "ground_state": {"method": "r²SCAN+U", "program": "dft", "energy_above_hull_meV_per_atom": 107, "magnetic_order": "ferromagnetic"}, "notes_on_the_results": {"notes": ["In this method it is a semimetal, whose few free carriers depend on how the Fermi level is smeared. Their plasma energy comes out about 0.4 eV (0.5 across c and 0.4 along c), which is too rough to count as a value, and the plasmon gets none either.", "Up to 8 eV, the mean ε₂ of the transitions between bands has local peaks of 0.95 at 2.5 eV, 4.5 at 4.1 eV, 4.8 at 5.6 eV and 2.8 at 7.4 eV. It is already over 1 at 0.3 eV, the lowest energy that is looked at, so no onset is given. But it falls under 1 higher up. Counting only energies below 5 eV, it stays there longest from 1.49 eV, and that stretch ends at 3.00 eV.", "Between 0.5 and 5 eV, a small sphere of it in water absorbs with its most prominent peak at 1.36 eV, where its cross-section for each volume is 27 μm² per μm³ and ε is −1.6 + 2.6i for the polarisation that absorbs most. The sphere's plasmon needs ε₁ near −3.5 and a small ε₂.", "From 0.70 eV to 1.47 eV, ε₁ is negative for one polarisation and positive for another, and that is the widest of several such stretches. But to count as hyperbolic it has to be larger in size than ε₂ in both, and no such range is 0.05 eV wide. Within that stretch it comes nearest at 1.40 eV, where ε is −1.2 + 1.8i across c and 2.1 + 1.2i along c.", "The remaining notes are on the crystal's structure and ground state.", "The Mn ions lie on a symmetry axis and, by a rough count from the net moment, may have their d level partly filled, and no run started from a Jahn–Teller distortion that alternates from ion to ion. So r²SCAN+U could have missed a gap that needs such a distortion, or an order of the orbitals or charges.", "The crystal comes out as a metal with its U, which suits insulators: a U favours moments, and an order of charges or orbitals that would open a gap can be missed."]}, "run_times": {"this_property": ["r²SCAN+U single point with independent-particle optics (9 atoms, 10×10×10 k-mesh, 47 empty bands, k·p interpolation between the k-points, spin-polarised): 5.4 min on 16 vCPUs (AMD EPYC)."]}}